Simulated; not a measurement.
{"series": "one dangling bond's passivants (at H117, a dangling bond on Si, backed by two Si and one O) in a stack of La-doped HfO₂/SiO₂ on Si(001), by the passivant", "what_changes": "the passivant", "about": "These values are gathered from the members' own records, and the series may have further members that aren't given here. A pair of members is compared in the methods that have both. The methods disagree on it if two put it in opposite orders, each by more than any stated margin, and it's otherwise too close to tell if one is within that margin. Signs are counted likewise. A percentage is null where the mean size is within the margin. Agreement between methods doesn't show that they're right.", "quantities": [{"quantity": "the energy that passivation takes up, in eV, with atoms exchanged with their elements and the Fermi level at mid-gap in Si", "methods_and_checks": ["Plane-wave PAW DFT, with waves that fade out about a cutoff of 510 eV and end at 561, the one k-point (¼, ¼, ¼) and 0.01 eV of Gaussian smearing. The meta-GGA r²SCAN and the screened hybrid HSE06 each relaxed all the atoms, at a fixed lattice. The learned potential PET-MAD proposed the forms. Each defect is in its lowest held charge, and a group such as OH is whole unless a note says otherwise. A layer's band edges are calculated apart, in the same functional on a k-mesh, and lined up by the potential at its inner atoms. They are the bulk material's, and lack a thin layer's confinement, though a monolayer's are those of the lone sheet. A crystal's have r²SCAN's shift from spin–orbit coupling, which nothing else has, and a glass's lie in the tails of its bands. Against 10 measured activation energies of H₂'s reaction with dangling bonds and of the H's loss, with zero-point terms, HSE06 was 0.35 eV off on average (16% of their size). That missed our marks, but beat predicting no change between like cases. The others' mean misses were: HISS 0.36 eV (17%), r²SCAN 0.39 eV (18%). At the Si and Ge of a channel, its barriers counted from H₂ in the gas were on average 0.33 eV too low (21%), and its energies to free an H atom 0.48 eV too high (18%). Some of the measured barriers count from H₂ dissolved in the oxide, which could move that first error by 0.1 eV (6%) either way. Those are all in Si, SiGe, SiC or SiO₂, and no other material's, passivant's or step's energy was checked. r²SCAN's anharmonic X–H stretches were on average 2.6% from 12 measured ones, some of them on free surfaces. That failed our check, as it did no better between like cases than predicting no change. Against 10 measured levels of dangling bonds at Si and SiC under SiO₂, HSE06 was 0.58 eV off on average (28% of the gap). That failed our check, as it did no better between like cases than predicting no change. On Si its +1/0 levels were on average 0.31 eV too low (28%), and its 0/−1 levels 0.13 eV too high (12%). On SiC those of a C adatom over a second-layer C, which may not be the measured centre, were 2.01 eV too high (62%). Against 46 measured levels of main-group defects in bulk crystals, placed in the middle of such stacks' channels, HSE06 gave a value for 43, and was 0.13 eV off on average (7% of the gap). That missed our marks, but beat predicting no change between like cases. Against 24 measured levels of transition metals placed likewise, HSE06 was 0.18 eV off on average (13% of the gap). That passed our check. Against 9 measured levels in insulators, which are less surely assigned, HSE06 gave a value for 7, and was 0.54 eV off on average (8% of the insulator's calculated gap), mostly too low. That missed our marks, but beat predicting no change between like cases. Against 36 measured valence offsets at insulators, HSE06 was 0.73 eV off on average (36% of their size), mostly too low. That missed our marks, but beat predicting no change between like cases. HSE06's isotropic hyperfine couplings were a median of 22% from 9 measured ones. That missed our marks, but beat predicting no change between like cases."], "members": [{"member": "B in place of the Si", "HSE06": -0.15, "HISS": -0.1, "r²SCAN": -0.1}, {"member": "Cl", "note": "The stack was built round an H atom at this site, so a larger passivant may have less room than one that was there as the insulator grew.", "HSE06": -3.05, "HISS": -3.19, "r²SCAN": -3.17}, {"member": "F", "note": "The stack was built round an H atom at this site, so a larger passivant may have less room than one that was there as the insulator grew.", "HSE06": -5.42, "HISS": -5.67, "r²SCAN": -5.47}, {"member": "H", "HSE06": -1.39, "HISS": -1.45, "r²SCAN": -1.33}, {"member": "NH₂", "note": "The stack was built round an H atom at this site, so a larger passivant may have less room than one that was there as the insulator grew.", "HSE06": -2.89, "HISS": -3.11, "r²SCAN": -2.89}, {"member": "OH", "note": "The stack was built round an H atom at this site, so a larger passivant may have less room than one that was there as the insulator grew.", "HSE06": -4.78, "HISS": -5.02, "r²SCAN": -4.78}, {"member": "P in place of the Si", "HSE06": -0.29, "HISS": -0.26, "r²SCAN": -0.19}, {"member": "SH", "note": "The stack was built round an H atom at this site, so a larger passivant may have less room than one that was there as the insulator grew.", "HSE06": -2.11, "HISS": -2.26, "r²SCAN": -2.12}, {"member": "Sb in place of the Si", "HSE06": -0.16, "HISS": -0.12, "r²SCAN": -0.16}], "agreement": {"margin": 0.05, "all methods": {"on_each_member's_sign": {"agree": 9, "disagree": 0}, "on_each_pair's_order": {"agree": 34, "disagree": 0, "too_close_to_tell": 2}}, "HISS against HSE06": {"on_each_member's_sign": {"agree": 9, "disagree": 0}, "on_each_pair's_order": {"agree": 35, "disagree": 0, "too_close_to_tell": 1}, "mean_difference": -0.104, "mean_absolute_difference_as_percent_of_the_mean_size": 5.8, "mean_absolute_difference_in_changes_between_members_as_percent_of_their_mean_size": 6.3}, "r²SCAN against HSE06": {"on_each_member's_sign": {"agree": 9, "disagree": 0}, "on_each_pair's_order": {"agree": 34, "disagree": 0, "too_close_to_tell": 2}, "mean_difference": 0.00333, "mean_absolute_difference_as_percent_of_the_mean_size": 1.9, "mean_absolute_difference_in_changes_between_members_as_percent_of_their_mean_size": 3.2}}}, {"quantity": "the binding energy against the free atoms or radicals, in eV, with the Fermi level at mid-gap in Si", "methods_and_checks": ["Plane-wave PAW DFT, with waves that fade out about a cutoff of 510 eV and end at 561, the one k-point (¼, ¼, ¼) and 0.01 eV of Gaussian smearing. The meta-GGA r²SCAN and the screened hybrid HSE06 each relaxed all the atoms, at a fixed lattice. The learned potential PET-MAD proposed the forms. Each defect is in its lowest held charge, and a group such as OH is whole unless a note says otherwise. A layer's band edges are calculated apart, in the same functional on a k-mesh, and lined up by the potential at its inner atoms. They are the bulk material's, and lack a thin layer's confinement, though a monolayer's are those of the lone sheet. A crystal's have r²SCAN's shift from spin–orbit coupling, which nothing else has, and a glass's lie in the tails of its bands. Against 10 measured activation energies of H₂'s reaction with dangling bonds and of the H's loss, with zero-point terms, HSE06 was 0.35 eV off on average (16% of their size). That missed our marks, but beat predicting no change between like cases. The others' mean misses were: HISS 0.36 eV (17%), r²SCAN 0.39 eV (18%). At the Si and Ge of a channel, its barriers counted from H₂ in the gas were on average 0.33 eV too low (21%), and its energies to free an H atom 0.48 eV too high (18%). Some of the measured barriers count from H₂ dissolved in the oxide, which could move that first error by 0.1 eV (6%) either way. Those are all in Si, SiGe, SiC or SiO₂, and no other material's, passivant's or step's energy was checked. r²SCAN's anharmonic X–H stretches were on average 2.6% from 12 measured ones, some of them on free surfaces. That failed our check, as it did no better between like cases than predicting no change. Against 10 measured levels of dangling bonds at Si and SiC under SiO₂, HSE06 was 0.58 eV off on average (28% of the gap). That failed our check, as it did no better between like cases than predicting no change. On Si its +1/0 levels were on average 0.31 eV too low (28%), and its 0/−1 levels 0.13 eV too high (12%). On SiC those of a C adatom over a second-layer C, which may not be the measured centre, were 2.01 eV too high (62%). Against 46 measured levels of main-group defects in bulk crystals, placed in the middle of such stacks' channels, HSE06 gave a value for 43, and was 0.13 eV off on average (7% of the gap). That missed our marks, but beat predicting no change between like cases. Against 24 measured levels of transition metals placed likewise, HSE06 was 0.18 eV off on average (13% of the gap). That passed our check. Against 9 measured levels in insulators, which are less surely assigned, HSE06 gave a value for 7, and was 0.54 eV off on average (8% of the insulator's calculated gap), mostly too low. That missed our marks, but beat predicting no change between like cases. Against 36 measured valence offsets at insulators, HSE06 was 0.73 eV off on average (36% of their size), mostly too low. That missed our marks, but beat predicting no change between like cases. HSE06's isotropic hyperfine couplings were a median of 22% from 9 measured ones. That missed our marks, but beat predicting no change between like cases."], "members": [{"member": "Cl", "note": "The stack was built round an H atom at this site, so a larger passivant may have less room than one that was there as the insulator grew.", "HSE06": 4.35, "HISS": 4.39, "r²SCAN": 4.47}, {"member": "F", "note": "The stack was built round an H atom at this site, so a larger passivant may have less room than one that was there as the insulator grew.", "HSE06": 6.19, "HISS": 6.32, "r²SCAN": 6.32}, {"member": "H", "HSE06": 3.65, "HISS": 3.71, "r²SCAN": 3.66}, {"member": "NH₂", "note": "The stack was built round an H atom at this site, so a larger passivant may have less room than one that was there as the insulator grew.", "HSE06": 4.37, "HISS": 4.46, "r²SCAN": 4.37}, {"member": "OH", "note": "The stack was built round an H atom at this site, so a larger passivant may have less room than one that was there as the insulator grew.", "HSE06": 5.17, "HISS": 5.25, "r²SCAN": 5.23}, {"member": "SH", "note": "The stack was built round an H atom at this site, so a larger passivant may have less room than one that was there as the insulator grew.", "HSE06": 3.45, "HISS": 3.5, "r²SCAN": 3.56}], "agreement": {"margin": 0.05, "all methods": {"on_each_member's_sign": {"agree": 6, "disagree": 0}, "on_each_pair's_order": {"agree": 14, "disagree": 1}}, "HISS against HSE06": {"on_each_member's_sign": {"agree": 6, "disagree": 0}, "on_each_pair's_order": {"agree": 14, "disagree": 0, "too_close_to_tell": 1}, "mean_difference": 0.075, "mean_absolute_difference_as_percent_of_the_mean_size": 1.7, "mean_absolute_difference_in_changes_between_members_as_percent_of_their_mean_size": 3.2}, "r²SCAN against HSE06": {"on_each_member's_sign": {"agree": 6, "disagree": 0}, "on_each_pair's_order": {"agree": 14, "disagree": 0, "too_close_to_tell": 1}, "mean_difference": 0.0717, "mean_absolute_difference_as_percent_of_the_mean_size": 1.6, "mean_absolute_difference_in_changes_between_members_as_percent_of_their_mean_size": 5.6}}}]}